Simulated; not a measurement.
{"formula": "Ni2Mo3O8", "space_group": "P6_3mc", "property": "relaxed structure and ground state", "method": {"name": "PBEsol", "program": "VASP 6.6.1", "in_general": "The crystal is relaxed with density functional theory in VASP, a plane-wave PAW code, using PBEsol, a GGA functional, with spin. DFT starts from a learned potential's guess (PET-MAD or PET-OMat) where that lies near the starting structure, and from the starting structure too where the guess goes far. A few collinear magnetic orders are tried wherever a moment survives, and the relaxation keeps the starting symmetry unless such an order lowers it. All this is at 0 K, for perfectly ordered crystals, without zero-point energy, spin–orbit coupling, a Hubbard U or long-range dispersion forces. VASP gives the energies, forces and stresses, and our own optimiser moves the atoms and the cell, with the stress corrected for the finite cutoff.", "caveats": ["The ground state's runs didn't search the filling of the open d or f shell, so a state of lower energy, perhaps with a gap, may have been missed."]}, "structure": {"cell": {"a": 5.725, "c": 9.688}, "sites": [["Ni", "2b", "1/3", "2/3", 0], ["Ni", "2b", "1/3", "2/3", 0.4334], ["Mo", "6c", 0.1466, 0.8534, 0.6982], ["O", "2a", 0, 0, 0.0546], ["O", "2b", "1/3", "2/3", 0.8024], ["O", "6c", 0.1714, 0.8286, 0.3148], ["O", "6c", 0.4878, 0.5122, 0.5765]], "relaxed_in": "PBEsol", "starting_structure": "a calculated one from the Materials Cloud three-dimensional crystals database, as copied in the data set Massive Atomic Diversity", "before_relaxation": {"space_group": "P6_3mc", "cell": {"a": 5.716, "c": 9.748}, "sites": [["Ni", "2b", "1/3", "2/3", 0], ["Ni", "2b", "1/3", "2/3", 0.4347], ["Mo", "6c", 0.1466, 0.8534, 0.6994], ["O", "2a", 0, 0, 0.0565], ["O", "2b", "1/3", "2/3", 0.8033], ["O", "6c", 0.1706, 0.8294, 0.3167], ["O", "6c", 0.4892, 0.5108, 0.58]]}}, "values": {"volume_Å3_per_atom": 10.57, "density_g_per_cm3": 6.44, "formation_energy_eV_per_atom": -1.596, "band_gap_eV": 0.0, "magnetic_order": "ferrimagnetic", "net_spin_moment_μB_per_formula_unit": 0.0, "largest_atomic_spin_moment_μB": 1.37}, "notes_on_the_results": {"notes": ["Relaxed Ni₂Mo₃O₈: space group P6_3mc, 26 atoms in the primitive cell, 10.57 Å³ per atom, 6.44 g/cm³", "Neighbours: Ni1 has 4 O (1 at 1.91 and 3 at 1.92 Å) [NiO₄ tetrahedron, angles 106 to 113°]. Ni2 has 6 O (3 at 1.97 and 3 at 2.07 Å) [NiO₆ octahedron, angles 80 to 95°]. Mo has 6 O at 1.95 to 2.11 Å and 2 Mo at 2.52 Å [MoO₆ octahedron, angles 79 to 100°]. O1 has 3 Mo at 2.01 Å. O2 has 1 Ni at 1.91 Å and 3 Mo at 2.11 Å. O3 has 2 Mo at 1.95 Å and 1 Ni at 1.97 Å. O4 has 2 Ni at 1.92 and 2.07 Å and 2 Mo at 2.08 Å. The shortest Ni–Mo distance is 3.16 Å and Ni–Ni 3.37 Å.", "DFT ends in this structure both from the starting structure and from a learned potential's guess.", "Formation energy: −1.596 eV per atom, from ferromagnetic fcc Ni (space group Fm-3m), bcc Mo (space group Im-3m) and O₂ molecules.", "Magnetism: ferrimagnetic, with no net moment. Spins are opposed in all of the Ni1–Ni2 pairs at 3.37 Å and in all at 4.20 Å. The moments within atomic spheres, whose radii are about 0.4 of each atom's shortest bond and so grow with it, are Ni1 1.33, Ni2 −1.37, O2 0.07, O3 −0.05 μB.", "This is the lowest state found from 16 collinear starts. On the structure relaxed from parallel spins, rougher runs with fewer k-points give the states these energies in meV per Ni, by the share of pairs that are opposed: this order (all of Ni1–Ni2 at 3.37 Å, all at 4.20 Å and none of Ni1–Ni1 at 5.86 Å), 0; half of Ni1–Ni2 at 3.37 Å, half at 4.20 Å and none of Ni1–Ni1 at 5.86 Å, +13.6; all of Ni1–Ni2 at 3.37 Å, none at 4.20 Å and all of Ni1–Ni1 at 5.86 Å, +15.7. Some spins of a parallel start turned over by themselves, so there is no relaxed parallel state to compare with. The list leaves out further states, from +26 up.", "Band gap (PBEsol): none, so it is a metal. The density of states at the Fermi level, averaged over about 0.1 eV, is 0.39 per eV per atom. Its spin polarisation is 100%, in favour of the spin of the negative moments. It is a half-metal: the spin of the positive moments has a gap of 1.06 eV, with the Fermi level 0.55 eV above the gap's lower edge."]}, "run_times": {"this_calculation": ["The learned potential PET-OMat, first guess at the structure, which DFT may not use (26 atoms): 15 s on 4 vCPUs (AMD EPYC).", "VASP, PBEsol single point, 23 runs: from 2.3 min (26 atoms, 75 k-points, light settings) to 62 min (52 atoms, 96 k-points, spin-polarised) on 32 vCPUs, summing to 4.1 h.", "The learned potential PET-OMat, finite-difference Hessian to precondition DFT's relaxation, 5 runs: from 10 s (26 atoms) to 17 s (52 atoms) on 4 vCPUs, summing to 66 s.", "VASP, PBEsol relaxation, 5 runs (spin-polarised): from 13 min (26 atoms, 81 k-points, 4 steps) to 7.5 h (52 atoms, 54 k-points, 15 steps) on 32 vCPUs (AMD EPYC), summing to 11 h.", "VASP, PBEsol single point with band energies (26 atoms, 192 k-points, bands at 86 k-points, spin-polarised): 23 min on 32 vCPUs (AMD EPYC).", "Together these used 488 vCPU-hours."]}}